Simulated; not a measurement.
{"formula": "CeHf3O8", "space_group": "P1", "property": "surface energy and band edges", "of": {"face": "(1 0 -1)", "terminations": ["O, with HfO2 at 0.24 Å beneath it as cut", "2 O, with O at 0.12 Å beneath it as cut"]}, "method": {"name": "r²SCAN on a slab", "program": "dft"}, "notes": ["The cut breaks 10.5 Hf–O (2.02 to 2.25 Å) and 5.2 Ce–O (2.26 to 2.39 Å) bonds per nm², for the two new faces together.", "The slab's two sides differ, so its energy and stress are their means, and any pair of numbers is in the order of the terminations.", "The slab is bare and stoichiometric. A learned potential (PET-OMat) chose its cut.", "The values leave out spin–orbit coupling.", "The remaining notes are on the crystal's structure and ground state.", "The gap in r²SCAN is typically 20 to 30% too narrow, by our tests.", "With spin–orbit coupling a gap in r²SCAN is usually too narrow, so it needn't be nearer the real one than the gap without."], "caution": "Some of these results are doubtful; see the notes after them.", "structure": {"cell": {"a": 5.154, "b": 5.175, "c": 5.311, "alpha": 91.42, "beta": 90.39, "gamma": 91.58}, "sites": [["Ce", "1a", 0, 0, 0], ["Hf", "1a", 0.0246, 0.5139, 0.4563], ["Hf", "1a", 0.4815, 0.5132, 0.9538], ["Hf", "1a", 0.4838, 0.0194, 0.513], ["O", "1a", 0.2192, 0.2694, 0.705], ["O", "1a", 0.244, 0.7559, 0.74], ["O", "1a", 0.2951, 0.7592, 0.2535], ["O", "1a", 0.2996, 0.2706, 0.2233], ["O", "1a", 0.6626, 0.1782, 0.8456], ["O", "1a", 0.7218, 0.6904, 0.6495], ["O", "1a", 0.8116, 0.6293, 0.1434], ["O", "1a", 0.8166, 0.1615, 0.365]], "relaxed_in": "r²SCAN", "starting_structure": "an ordered model of a disordered alloy, made by putting other elements into a structure from the Materials Project or the Crystallography Open Database and relaxing it with the learned potential PET-OMat", "slab": {"atoms": 60, "thickness_A": 18.6, "surface_cell": {"a": 5.18, "b": 7.38, "gamma": 92.1}}}, "values": {"mean_surface_energy_J_per_m2": null, "ionisation_energy_eV": null, "electron_affinity_eV": null}, "ground_state": {"method": "r²SCAN", "program": "dft", "energy_above_hull_meV_per_atom": 56, "magnetic_order": "none"}, "notes_on_the_results": {"notes": ["As cut, the slab has an electric field inside, from a polar cut or from charge that passes between its sides, and it wasn't relaxed. Another termination of this face needn't have one. Such a field tilts a slab's levels, and makes its energy depend on its thickness. So its figures are unreliable, and none is given as a value."], "on_the_method": {"known_error": "None applies, since it gives no value."}}, "run_times": {"this_property": ["The learned potential PET-OMat, first guess at the structure, which DFT may not use (12 atoms): 11 s on 4 vCPUs (AMD EPYC).", "The learned potential PET-OMat, screening and relaxations of candidate slabs, 6 runs (at most 128 atoms): from 94 s (1 face) to 5.2 min (12 faces) on 16 vCPUs, summing to 15 min.", "r²SCAN single point, 18 runs: from 18 s (24 atoms, 48 k-points) to 75 min (72 atoms, 64 k-points, cell with vacuum) on 16 vCPUs, summing to 6.7 h.", "r²SCAN single point, 6 runs (12 atoms): from 28 s to 36 s (both of those: 80 k-points) on 4 vCPUs, summing to 3.2 min.", "r²SCAN single point (144 atoms, 40 k-points, cell with vacuum): 2.8 h on 32 vCPUs (AMD EPYC).", "r²SCAN single point (12 atoms, 1,408 k-points): 17 s on one H100 GPU.", "r²SCAN single point with band energies, 2 runs (12 atoms, bands at 1 k-point): 28 s (48 k-points) and 35 s (72 k-points) on 4 vCPUs (AMD EPYC).", "HSE06 single point with band energies (12 atoms, 72 k-points, bands at 3 k-points): 1.7 min on 16 vCPUs (AMD EPYC).", "Together these used 201 vCPU-hours and 17 s of an H100.", "These runs were for 7 cuts of its faces together."]}}